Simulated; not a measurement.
{"material": "amorphous B₅₆Ge₃₈Si₆ oxide", "family": "silicate glasses and oxynitrides", "design": {"base": "B", "second": "Ge", "second_percent": 38, "third": "Si", "third_percent": 6, "fourth": null, "fourth_percent": 0, "nitrogen": 0}, "nominal_atomic_percent": {"B": 20.59, "Ge": 13.97, "O": 63.24, "Si": 2.21}, "method": "One cell of this glass, which learned potentials quenched from the melt and DFT then relaxed. One cell's values scatter about the glass's. Springs kept the hot anions from pairing. So fast a quench leaves more disorder than a real glass has, and the composition may really crystallise or unmix. VASP then calculated the cells in r²SCAN+rVV10 at one k-point, without spin. A cell counts as relaxed if no force is over 0.15 eV/Å. A learned potential proposes how the ions follow a strain or a field, and directions in which it slides are pinned. That can leave one cell's modulus a fifth too high. The moduli are Voigt's averages, an upper bound. Neighbours are counted within 1.32 times the cation's usual distance to its three nearest anions, and their means are over the cations. The mean bond length averages each kind of bond's median. The formation energy is from the elements' crystals and molecules, whose runs had their own cutoff and k-meshes, with no correction. The electrons' responses are plain r²SCAN's. The spectrum is of independent electrons on a finer mesh, with the empty bands raised by HSE06's shift. Tauc's line is fitted where α is 30,000 to 200,000 per cm, and no gap is given where it ends well below the cells' lowest transitions. The index is at 633 nm, from ε∞ in a finite field, with that spectrum's dispersion.", "check_against_measurements": {"summary": "Against measurements on dense films and bulk glasses of oxides and oxynitrides, this method's mean error, and its root-mean-square error in a change, were: density 1% low and 5% (45 cases); Young's modulus 18% low and 21% (29 cases); index 1% high and 3% (34 cases); dielectric constant κ 3% low and 37% (76 cases); Tauc gap 13% low and 23% (31 cases, and 1 with no value). Over amorphous materials of all sorts, they were 1% high and 2% for 50 bond lengths, and 1% high and 13% for 53 coordination numbers. No formation energy or thermal conductivity was compared.", "properties": {"density": {"bar": "met", "least_change_taken_as_resolved": "12%"}, "Young's modulus": {"bar": "missed, with an error in a change of 21% (23% among films), against a bar of 11% and 64% for predicting no change", "least_change_taken_as_resolved": "26%"}, "refractive index": {"bar": "missed, with an error in a change of 4.1% among films, against a bar of 3.5% and 19% for predicting no change", "least_change_taken_as_resolved": "7%"}, "dielectric constant κ": {"bar": "missed, with an error in a change of 37% (45% among films), against a bar of 15% and 90% for predicting no change", "least_change_taken_as_resolved": "57%"}, "Tauc gap": {"bar": "missed, with an error in a change of 23%, against a bar of 9% and 39% for predicting no change", "least_change_taken_as_resolved": "26%"}, "mean bond length": {"bar": "missed, with an error in a change of 2.7% among films, against a bar of 2% and 22% for predicting no change", "least_change_taken_as_resolved": "4%"}, "mean coordination number": {"bar": "missed, with an error in a change of 13% (15% among films), against a bar of 10% and 69% for predicting no change", "least_change_taken_as_resolved": "17%"}}}, "atoms_in_the_cell": {"B": 20, "Ge": 14, "O": 62, "Si": 2}, "density_g_per_cm3": 2.633, "mean_coordination": 3.5, "mean_bond_length_angstrom": 1.563, "formation_energy_ev_per_atom": -2.181, "static_dielectric_constant": 4.07, "refractive_index": 1.51, "tauc_gap_ev": 5.935, "electronic_dielectric_constant": 2.248, "hse06_gap_between_levels_at_gamma_ev": 5.849, "failures": ["It gave no elastic constants. They came out unstable, which this method's noise can cause."], "structure_from_the_learned_potential": {"cubic_cell_side_angstrom": 11.331, "positions_angstrom": {"B": [[10.315, 11.168, 8.859], [2.15, 1.074, 5.201], [2.966, 10.747, 6.486], [2.87, 0.755, 1.35], [8.56, 8.91, 6.545], [9.828, 2.423, 5.593], [1.995, 10.242, 0.155], [6.69, 0.107, 3.602], [3.259, 5.98, 10.168], [2.503, 3.232, 4.237], [7.83, 3.625, 4.877], [7.609, 11.128, 5.925], [8.038, 6.034, 0.756], [0.802, 7.495, 2.961], [4.851, 9.501, 8.498], [8.531, 2.805, 0.3], [8.152, 10.814, 10.022], [8.629, 6.765, 7.685], [4.642, 1.578, 11.154], [5.477, 2.897, 9.263]], "Ge": [[7.012, 3.746, 2.17], [10.428, 8.957, 4.553], [2.98, 7.485, 7.903], [4.665, 2.161, 3.134], [10.716, 5.964, 1.322], [11.119, 0.586, 4.069], [1.982, 8.417, 5.282], [7.487, 4.753, 9.651], [1.086, 4.212, 10.832], [6.282, 10.573, 0.784], [10.247, 2.628, 9.451], [9.095, 4.526, 7.093], [4.133, 8.564, 11.157], [0.453, 3.335, 2.419]], "O": [[3.178, 0.682, 5.992], [7.648, 10.172, 11.116], [5.512, 1.871, 8.355], [1.735, 8.41, 8.743], [3.875, 3.225, 4.263], [0.856, 6.83, 1.77], [10.858, 7.687, 3.44], [2.526, 8.99, 0.336], [6.883, 10.886, 2.377], [10.277, 1.172, 8.531], [5.271, 9.144, 1.02], [7.77, 6.1, 10.747], [2.637, 5.003, 10.882], [9.156, 6.707, 1.22], [8.28, 10.228, 6.727], [4.609, 9.645, 9.837], [1.795, 2.386, 5.045], [4.496, 8.363, 7.821], [9.734, 6.173, 7.098], [8.823, 2.694, 4.696], [10.324, 10.434, 3.617], [1.796, 3.995, 3.355], [1.945, 7.898, 3.607], [11.111, 1.781, 2.814], [6.012, 4.12, 8.951], [5.416, 3.074, 1.847], [0.39, 8.986, 5.745], [10.26, 3.336, 6.517], [5.799, 1.095, 3.916], [8.354, 8.091, 7.619], [3.147, 9.662, 5.667], [3.374, 1.28, 0.201], [11.1, 5.366, 11.043], [7.738, 5.856, 8.203], [7.492, 10.919, 4.595], [7.581, 3.465, 10.922], [8.299, 2.653, 1.644], [4.114, 6.862, 10.816], [5.688, 0.747, 0.114], [4.815, 2.713, 10.427], [2.469, 7.066, 6.293], [6.926, 3.876, 3.906], [5.469, 10.518, 7.827], [0.528, 3.309, 9.424], [3.301, 1.172, 2.579], [11.274, 10.382, 8.282], [7.038, 0.84, 6.591], [10.417, 1.202, 5.545], [1.95, 11.082, 1.248], [8.99, 8.418, 5.345], [9.696, 2.32, 11.088], [9.466, 10.582, 9.743], [9.033, 3.823, 8.789], [7.42, 0.32, 9.229], [7.718, 4.327, 6.042], [7.223, 5.385, 1.64], [1.137, 3.089, 0.831], [3.065, 6.013, 8.813], [2.533, 10.678, 7.782], [1.392, 0.114, 4.584], [10.538, 4.568, 2.393], [1.537, 10.632, 10.265]], "Si": [[1.432, 10.006, 8.763], [6.353, 0.549, 8.04]]}}, "structure_relaxed_by_dft": {"cubic_cell_side_angstrom": 11.288, "positions_angstrom": {"B": [[10.272, 11.08, 8.778], [2.156, 1.076, 5.207], [3.005, 10.694, 6.434], [2.792, 0.78, 1.352], [8.582, 8.903, 6.543], [9.768, 2.381, 5.57], [1.911, 10.253, 0.144], [6.675, 0.136, 3.58], [3.24, 5.957, 10.165], [2.461, 3.255, 4.25], [7.773, 3.604, 4.853], [7.621, 11.124, 5.898], [8.0, 6.044, 0.762], [0.857, 7.421, 2.931], [4.833, 9.474, 8.481], [8.496, 2.775, 0.302], [8.122, 10.748, 9.967], [8.638, 6.763, 7.673], [4.624, 1.583, 11.116], [5.424, 2.912, 9.226]], "Ge": [[6.957, 3.734, 2.143], [10.444, 8.871, 4.534], [3.001, 7.42, 7.879], [4.612, 2.172, 3.132], [10.666, 5.946, 1.311], [11.081, 0.548, 4.062], [2.056, 8.37, 5.23], [7.448, 4.75, 9.616], [1.08, 4.171, 10.801], [6.259, 10.56, 0.776], [10.206, 2.585, 9.402], [9.071, 4.514, 7.06], [4.076, 8.575, 11.138], [0.419, 3.32, 2.43]], "O": [[3.214, 0.691, 5.967], [7.609, 10.111, 11.061], [5.48, 1.873, 8.337], [1.757, 8.354, 8.724], [3.838, 3.262, 4.248], [0.889, 6.761, 1.734], [10.868, 7.578, 3.44], [2.475, 9.016, 0.359], [6.891, 10.895, 2.349], [10.247, 1.136, 8.469], [5.217, 9.159, 1.044], [7.713, 6.103, 10.711], [2.619, 4.982, 10.889], [9.124, 6.729, 1.21], [8.303, 10.228, 6.702], [4.562, 9.651, 9.816], [1.772, 2.382, 5.051], [4.515, 8.31, 7.83], [9.737, 6.153, 7.077], [8.754, 2.654, 4.68], [10.333, 10.336, 3.576], [1.72, 4.023, 3.393], [2.004, 7.857, 3.551], [11.045, 1.758, 2.819], [5.968, 4.135, 8.917], [5.359, 3.06, 1.816], [0.458, 8.919, 5.717], [10.222, 3.305, 6.48], [5.732, 1.079, 3.904], [8.376, 8.094, 7.629], [3.215, 9.626, 5.599], [3.372, 1.215, 0.202], [11.027, 5.307, 10.993], [7.738, 5.844, 8.172], [7.499, 10.921, 4.566], [7.553, 3.471, 10.893], [8.248, 2.625, 1.645], [4.068, 6.87, 10.809], [5.707, 0.793, 0.108], [4.753, 2.727, 10.389], [2.518, 7.015, 6.252], [6.859, 3.842, 3.885], [5.445, 10.49, 7.794], [0.533, 3.269, 9.384], [3.21, 1.226, 2.582], [11.222, 10.294, 8.181], [7.031, 0.869, 6.569], [10.339, 1.147, 5.529], [1.823, 11.107, 1.233], [9.005, 8.374, 5.352], [9.649, 2.268, 11.039], [9.428, 10.49, 9.667], [8.992, 3.787, 8.749], [7.404, 0.33, 9.191], [7.684, 4.336, 6.008], [7.209, 5.384, 1.664], [1.135, 3.051, 0.854], [3.07, 5.953, 8.802], [2.533, 10.597, 7.716], [1.394, 0.102, 4.608], [10.452, 4.546, 2.378], [1.481, 10.608, 10.188]], "Si": [[1.419, 9.945, 8.696], [6.33, 0.561, 8.01]]}}, "run_times": ["melt and quench on the learned potential PET-MAD-S 1.6 (with VASP's single points, to correct its pressure), 6 runs (98 to 103 atoms): 5,694 to 9,894 s each on 4 vCPUs (AMD EPYC).", "r²SCAN+rVV10 relaxation in VASP, 6 runs (98 to 103 atoms): 815 to 1,873 s each on 16 vCPUs (AMD EPYC, Intel Xeon).", "r²SCAN response to a field in VASP, 4 runs (98 atoms): 1,166 to 2,004 s each on 16 vCPUs (AMD EPYC, Intel Xeon).", "r²SCAN response to a field in VASP (again, by damped steps, as the Born charges had missed their sum rule), 3 runs (98 atoms): 1,583 to 6,452 s each on 16 vCPUs (AMD EPYC, Intel Xeon).", "r²SCAN+rVV10 force constants in VASP, 4 runs (98 atoms): 1,018 to 1,600 s each on 16 vCPUs (AMD EPYC, Intel Xeon).", "r²SCAN+rVV10 elastic constants in VASP, 5 runs (98 to 103 atoms): 1,672 to 2,827 s each on 16 vCPUs (AMD EPYC, Intel Xeon).", "HSE06 levels in VASP, 4 runs (98 atoms): 107 to 285 s each on 16 vCPUs (AMD EPYC, Intel Xeon).", "r²SCAN optical spectrum in VASP, 4 runs (98 atoms): 627 to 1,222 s each on 16 vCPUs (AMD EPYC, Intel Xeon).", "r²SCAN+rVV10 elastic constants in VASP, with no result: 2,733 s on 16 vCPUs (AMD EPYC)."]}